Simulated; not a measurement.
{"formula": "Rh5PdZn6", "space_group": "Cmmm", "property": "Bader charges", "method": {"name": "r²SCAN, with Bader's analysis of the density", "program": "our DFT code", "known_error": "In our tests on over 100 crystals, our DFT code's and VASP's mean charges of an element differed by 0.01 e in the median, and by about 0.3 e at most, in perchlorates, where our DFT code's match a calculation with all the electrons."}, "notes": ["A Bader charge is not an oxidation state: in a salt it's usually smaller, and in an alloy it also counts how the atoms share the space.", "Our own script averages the atoms' charges, and gives any maximum of the density on a bond between two like atoms of a non-metal or metalloid to those atoms.", "Electrons between the atoms, as in an electride, count as an atom's unless the density has a maximum there."], "structure": {"cell": {"a": 4.227, "b": 12.68, "c": 5.991}, "sites": [["Rh", "2a", 0, 0, 0], ["Rh", "4i", 0, 0.334, 0], ["Rh", "4j", 0, 0.3339, 0.5], ["Pd", "2d", 0, 0, 0.5], ["Zn", "4l", 0, 0.5, 0.2471], ["Zn", "8n", 0, 0.168, 0.2481]], "relaxed_in": "r²SCAN", "starting_structure": "a calculated one from the Alexandria database"}, "values": {"mean_charges_e": {"Rh": -0.48, "Pd": -0.43, "Zn": 0.47}, "mean_basin_volumes_Å3": {"Rh": 16.3, "Pd": 16.1, "Zn": 10.5}}, "ground_state": {"method": "r²SCAN", "program": "our DFT code", "energy_above_hull_meV_per_atom": 2, "magnetic_order": "none"}, "run_times": {"this_property": ["Our DFT code, r²SCAN single point with Bader charges (12 atoms, 540 k-points): 47 s on 4 vCPUs (AMD EPYC)."]}}